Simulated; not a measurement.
{"material": "amorphous Hf₀.₆Be₀.₄O₁.₆ on GaN", "family": "amorphous insulators on GaN and silicon carbide", "design": {"channel": "GaN", "host": "Hf", "guest": "Be", "share": 0.4, "nitrogen": 0}, "what": "one cell of amorphous Hf₀.₆Be₀.₄O₁.₆", "formula": "Be17Hf26O69", "method": "Quenched from the melt with the learned potential PET-MAD, which also gave the vibrations, and relaxed with its cell in r²SCAN (our DFT code). The gap with vibrations is from one snapshot, so its difference from the gap at rest is noisy. A gap is at Γ. It passes over one filled level for every 20 anions, and up to as many empty ones that are spread over fewer than ten atoms. The optical permittivity is from r²SCAN in VASP.", "check_against_measurements": {"summary": "Barriers for holes were compared with 18 photoemission values from three groups, mostly of simple oxides on GaN. A change of insulator within one group's values was 0.63 eV off, against 1.03 eV for predicting no change, but among the metal oxides alone it was hardly better than predicting no change. Barriers for electrons failed the same check (1.6 eV off, no better than no change), and oxynitrides, the interface's own dipole and the other properties are unchecked.", "properties": {"barrier for holes": {"bar": "missed, with an error in a change of 0.63 eV, where 0.5 was allowed and predicting no change gives 1.03", "least_change_taken_as_resolved": "0.65 eV"}}, "failed": {"barrier for electrons": "an error in a change of 1.63 eV, against a bar of 0.50 and 1.60 for predicting no change"}}, "known_limit": "Against 12 measured cases on GaN and SiC, ten of this method's conduction edges were within about 0.8 eV, as often high as low. MgO's was about 3 eV too low, and that of an oxide of Al and Ti 1.5 eV too high. So a change in the barrier for electrons between insulators was no better than predicting none.", "caveats": ["By our own rule, a cell is partly crystallised if its cations' strongest Bragg peak is over half a perfect crystal's. Glassy ones have 0.15 to 0.4 of it, and some lie between.", "The hybrid's gaps of these glasses can miss those of real films by about 2 eV either way. Silica's is 9.9 eV against a measured 8.9 (Afanas'ev and Stesmans, 2000), and MgO's barriers on GaN are 2.3 eV for holes and 0.1 for electrons, against a measured 1.2 and 2.8 (Supardan and colleagues, 2019)."], "quench_ps": 14.1, "partly_crystallised": false, "density_g_cm3": 7.466, "optical_permittivity_zz": 3.818, "gap_ev": {"r2scan": 4.567, "hse06": 5.673, "dielectric_dependent_pbe0": 6.55, "dielectric_dependent_pbe0_with_vibrations": 6.162}, "cations": {"Be": {"anions_around": 3.647, "median_bond_angstrom": 1.616}, "Hf": {"anions_around": 6.423, "median_bond_angstrom": 2.097}}, "largest_force_left_ev_angstrom": 0.057, "structure_from_learned_potential": {"lattice_angstrom": [[11.003, 0.0, 0.0], [0.0, 11.003, 0.0], [0.0, 0.0, 11.003]], "sites_fractional": [["Hf", 0.5166, 0.2463, 0.9254], ["Be", 0.923, 0.4607, 0.2168], ["O", 0.7947, 0.0027, 0.5706], ["Hf", 0.9579, 0.2709, 0.562], ["O", 0.7141, 0.9119, 0.9762], ["O", 0.0723, 0.7094, 0.2308], ["Hf", 0.6299, 0.0834, 0.6099], ["Hf", 0.4238, 0.6112, 0.5177], ["Hf", 0.5803, 0.8863, 0.3062], ["O", 0.623, 0.7217, 0.2385], ["Hf", 0.2575, 0.3872, 0.9311], ["O", 0.2901, 0.6463, 0.676], ["O", 0.2101, 0.048, 0.7378], ["O", 0.9533, 0.0259, 0.3043], ["O", 0.2102, 0.9501, 0.2257], ["O", 0.1503, 0.0223, 0.9857], ["O", 0.6289, 0.4561, 0.1932], ["O", 0.0599, 0.0941, 0.5362], ["O", 0.469, 0.547, 0.3458], ["Hf", 0.4775, 0.1931, 0.3113], ["O", 0.4858, 0.2861, 0.1112], ["O", 0.4443, 0.4181, 0.8823], ["O", 0.3298, 0.2258, 0.8697], ["Hf", 0.0613, 0.0231, 0.1425], ["O", 0.685, 0.4096, 0.4417], ["Hf", 0.1661, 0.3282, 0.2933], ["O", 0.0913, 0.834, 0.427], ["O", 0.4826, 0.8321, 0.0701], ["O", 0.9485, 0.0282, 0.8074], ["Hf", 0.386, 0.3308, 0.6931], ["O", 0.9395, 0.1603, 0.9975], ["Hf", 0.1415, 0.7457, 0.5921], ["Hf", 0.6631, 0.5636, 0.34], ["Be", 0.9766, 0.5422, 0.6258], ["O", 0.882, 0.44, 0.6084], ["Hf", 0.9561, 0.6886, 0.363], ["Hf", 0.235, 0.7787, 0.3054], ["Hf", 0.7105, 0.3076, 0.1157], ["O", 0.5009, 0.0373, 0.9349], ["Be", 0.4845, 0.9721, 0.0661], ["Be", 0.4427, 0.9725, 0.8168], ["Hf", 0.8378, 0.8933, 0.7295], ["O", 0.6732, 0.5282, 0.7404], ["O", 0.5803, 0.1983, 0.4728], ["O", 0.6604, 0.2226, 0.2677], ["O", 0.6176, 0.6563, 0.4938], ["Be", 0.3931, 0.7352, 0.7415], ["O", 0.4748, 0.7623, 0.6226], ["O", 0.689, 0.1631, 0.9784], ["Hf", 0.0421, 0.7048, 0.8853], ["Be", 0.2079, 0.5555, 0.7566], ["O", 0.4721, 0.0333, 0.1997], ["O", 0.4807, 0.5955, 0.062], ["O", 0.6997, 0.7918, 0.6989], ["Be", 0.8567, 0.9301, 0.2557], ["Be", 0.5795, 0.7111, 0.0973], ["O", 0.7669, 0.2371, 0.6716], ["Be", 0.4461, 0.9005, 0.5781], ["Hf", 0.1383, 0.5859, 0.109], ["O", 0.6584, 0.383, 0.9543], ["Be", 0.2264, 0.9169, 0.7892], ["O", 0.845, 0.8288, 0.3662], ["O", 0.8469, 0.5585, 0.2906], ["O", 0.0634, 0.5959, 0.7298], ["O", 0.4567, 0.6673, 0.8464], ["O", 0.2314, 0.416, 0.7463], ["O", 0.2615, 0.6633, 0.447], ["O", 0.3518, 0.8633, 0.8345], ["Hf", 0.5897, 0.5494, 0.8966], ["O", 0.6808, 0.677, 0.9957], ["Hf", 0.2395, 0.0681, 0.5508], ["Be", 0.0003, 0.269, 0.0695], ["O", 0.5643, 0.9427, 0.4804], ["O", 0.4737, 0.4575, 0.5979], ["O", 0.1348, 0.8176, 0.7649], ["O", 0.02, 0.615, 0.513], ["O", 0.0882, 0.2076, 0.1857], ["Hf", 0.8385, 0.1678, 0.8369], ["O", 0.9889, 0.2457, 0.7501], ["Be", 0.7089, 0.2611, 0.4007], ["Be", 0.7806, 0.9431, 0.0907], ["O", 0.9948, 0.579, 0.0063], ["Be", 0.6173, 0.7389, 0.6094], ["O", 0.7184, 0.9652, 0.2157], ["Be", 0.7566, 0.7803, 0.9457], ["O", 0.708, 0.0385, 0.7852], ["O", 0.3208, 0.2211, 0.5782], ["O", 0.1051, 0.3032, 0.967], ["O", 0.5508, 0.2501, 0.7357], ["Hf", 0.3514, 0.7276, 0.9892], ["O", 0.9139, 0.9114, 0.1182], ["O", 0.1656, 0.7631, 0.0104], ["Hf", 0.4364, 0.4651, 0.1858], ["O", 0.8387, 0.2261, 0.4431], ["O", 0.8776, 0.7755, 0.8718], ["O", 0.3358, 0.0888, 0.3796], ["O", 0.2616, 0.4323, 0.1163], ["Hf", 0.1054, 0.1391, 0.8614], ["O", 0.0957, 0.3243, 0.4532], ["O", 0.2933, 0.8941, 0.562], ["Be", 0.3425, 0.9873, 0.2776], ["O", 0.9624, 0.8344, 0.6105], ["O", 0.4796, 0.0009, 0.6842], ["Be", 0.6518, 0.0245, 0.9198], ["O", 0.8855, 0.354, 0.134], ["O", 0.3992, 0.8548, 0.3214], ["O", 0.2994, 0.6644, 0.1737], ["Hf", 0.9448, 0.9654, 0.4732], ["O", 0.3552, 0.3304, 0.3103], ["O", 0.063, 0.4699, 0.2418], ["Hf", 0.6912, 0.3977, 0.6242], ["O", 0.2292, 0.5741, 0.9163]]}, "structure_after_r2scan": {"lattice_angstrom": [[10.782, 0.35, 0.188], [0.35, 11.102, -0.131], [0.188, -0.131, 10.976]], "sites_fractional": [["Hf", 0.5037, 0.2324, 0.9353], ["Be", 0.9308, 0.4689, 0.2346], ["O", 0.78, 0.0138, 0.5735], ["Hf", 0.9577, 0.2788, 0.5579], ["O", 0.7118, 0.9034, 0.9599], ["O", 0.0748, 0.7086, 0.2487], ["Hf", 0.6047, 0.0768, 0.6081], ["Hf", 0.4288, 0.6047, 0.5268], ["Hf", 0.5907, 0.8803, 0.3072], ["O", 0.628, 0.7122, 0.2386], ["Hf", 0.2442, 0.3866, 0.9279], ["O", 0.289, 0.6477, 0.6798], ["O", 0.1969, 0.0509, 0.7396], ["O", 0.9551, 0.0247, 0.2868], ["O", 0.2238, 0.9444, 0.2139], ["O", 0.137, 0.0108, 0.9597], ["O", 0.635, 0.4498, 0.1807], ["O", 0.0649, 0.1053, 0.5344], ["O", 0.4751, 0.5436, 0.3505], ["Hf", 0.4856, 0.1906, 0.3011], ["O", 0.493, 0.2841, 0.117], ["O", 0.4462, 0.4083, 0.8867], ["O", 0.3243, 0.2245, 0.8772], ["Hf", 0.0729, 0.011, 0.1356], ["O", 0.7076, 0.3919, 0.4224], ["Hf", 0.1726, 0.3134, 0.2838], ["O", 0.094, 0.8497, 0.4237], ["O", 0.4841, 0.8226, 0.0713], ["O", 0.9247, 0.0528, 0.8152], ["Hf", 0.3995, 0.3252, 0.6947], ["O", 0.8938, 0.2076, 0.9966], ["Hf", 0.1451, 0.7732, 0.5973], ["Hf", 0.6711, 0.5495, 0.3289], ["Be", 0.9876, 0.5582, 0.6301], ["O", 0.8945, 0.4625, 0.5947], ["Hf", 0.9524, 0.7121, 0.3818], ["Hf", 0.2426, 0.7795, 0.3108], ["Hf", 0.7306, 0.2913, 0.1049], ["O", 0.49, 0.027, 0.9385], ["Be", 0.488, 0.9606, 0.0664], ["Be", 0.4287, 0.964, 0.8243], ["Hf", 0.8333, 0.9056, 0.7322], ["O", 0.6626, 0.5708, 0.7334], ["O", 0.5843, 0.1866, 0.4598], ["O", 0.677, 0.2129, 0.2579], ["O", 0.6378, 0.6174, 0.5076], ["Be", 0.3891, 0.7308, 0.7487], ["O", 0.4831, 0.7481, 0.6313], ["O", 0.6743, 0.1459, 0.9816], ["Hf", 0.043, 0.705, 0.8958], ["Be", 0.2081, 0.5571, 0.7562], ["O", 0.4767, 0.0277, 0.1981], ["O", 0.4884, 0.5898, 0.0607], ["O", 0.7106, 0.7986, 0.6823], ["Be", 0.8575, 0.9339, 0.2413], ["Be", 0.5834, 0.7033, 0.0961], ["O", 0.7546, 0.2834, 0.6639], ["Be", 0.4516, 0.8853, 0.5851], ["Hf", 0.1366, 0.586, 0.1197], ["O", 0.6822, 0.3613, 0.9285], ["Be", 0.1994, 0.9306, 0.833], ["O", 0.8342, 0.8533, 0.3662], ["O", 0.8579, 0.5745, 0.309], ["O", 0.0619, 0.5917, 0.7444], ["O", 0.4526, 0.6561, 0.8488], ["O", 0.2378, 0.4172, 0.7428], ["O", 0.2711, 0.6719, 0.4527], ["O", 0.3406, 0.8593, 0.8481], ["Hf", 0.5923, 0.5355, 0.8997], ["O", 0.684, 0.6674, 0.9868], ["Hf", 0.246, 0.068, 0.555], ["Be", 0.99, 0.2802, 0.0723], ["O", 0.5561, 0.9351, 0.483], ["O", 0.489, 0.4468, 0.6002], ["O", 0.1245, 0.8256, 0.779], ["O", 0.0263, 0.6427, 0.5286], ["O", 0.0924, 0.1964, 0.1696], ["Hf", 0.7971, 0.1994, 0.827], ["O", 0.9753, 0.2566, 0.7401], ["Be", 0.7187, 0.2421, 0.3965], ["Be", 0.7834, 0.9357, 0.072], ["O", 0.9889, 0.5918, 0.0253], ["Be", 0.6333, 0.6981, 0.6458], ["O", 0.7163, 0.9569, 0.1986], ["Be", 0.7512, 0.7683, 0.9281], ["O", 0.6952, 0.0474, 0.7793], ["O", 0.343, 0.2056, 0.5875], ["O", 0.0905, 0.307, 0.9637], ["O", 0.5439, 0.2182, 0.7479], ["Hf", 0.3504, 0.7247, 0.9953], ["O", 0.9211, 0.9113, 0.0999], ["O", 0.1629, 0.7657, 0.0276], ["Hf", 0.4351, 0.4683, 0.1882], ["O", 0.8521, 0.1918, 0.4468], ["O", 0.8765, 0.7692, 0.8565], ["O", 0.3263, 0.0978, 0.3706], ["O", 0.2655, 0.4246, 0.1105], ["Hf", 0.077, 0.1479, 0.8522], ["O", 0.0978, 0.3214, 0.4451], ["O", 0.2952, 0.891, 0.5604], ["Be", 0.3478, 0.9874, 0.2759], ["O", 0.9704, 0.8733, 0.6063], ["O", 0.4668, 0.9855, 0.6911], ["Be", 0.6444, 0.0199, 0.9137], ["O", 0.8884, 0.3646, 0.1584], ["O", 0.4063, 0.855, 0.3207], ["O", 0.3056, 0.6485, 0.1822], ["Hf", 0.9334, 0.001, 0.4661], ["O", 0.3583, 0.3342, 0.3115], ["O", 0.0732, 0.4651, 0.2468], ["Hf", 0.7051, 0.4443, 0.6004], ["O", 0.2246, 0.5762, 0.9205]]}, "run_times": ["r²SCAN and HSE06 on the channel's crystal in our DFT code (4 atoms): 11 s on 16 vCPUs (Intel Xeon).", "melt, quench and vibrations of the glass with PET-MAD, 6 runs (112 atoms): 1,056 to 1,323 s each on 4 vCPUs (Intel Xeon).", "r²SCAN relaxation of the glass in our DFT code, 6 runs (112 atoms): 329 to 565 s each on 16 vCPUs (Intel Xeon).", "levels of the glass in our DFT code, once with HSE06 and twice with dielectric-dependent PBE0, 6 runs (112 atoms): 555 to 1,049 s each on 16 vCPUs (Intel Xeon).", "melt and quench of the insulator on the channel with PET-MAD, 10 runs (294 atoms): 587 to 2,249 s each on 16 vCPUs (AMD EPYC, Intel Xeon).", "r²SCAN relaxation of the stack in our DFT code, 10 runs (384 atoms): 339 to 1,021 s each on 16 vCPUs (Intel Xeon)."]}